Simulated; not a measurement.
{"formula": "Ho3GaS6", "space_group": "Cmc2_1", "property": "surface energy and band edges", "of": {"face": "(2 2 1)", "terminations": ["half a plane of S, with 2 S at 0.54 Å beneath it as cut", "half a plane of S, with S at 0.34 Å, S at 0.66 Å and S at 0.76 Å beneath it as cut"]}, "method": {"name": "r²SCAN on a slab", "program": "our DFT code"}, "notes": ["The cut leaves half of one plane on each side, and a face that ends in a whole plane can have very different values.", "The cut breaks 10.4 Ho–S (2.66 to 3.01 Å) and 1.2 Ga–S (2.26 to 2.28 Å) bonds per nm², for the two new faces together.", "The slab's two sides differ, so its energy and stress are their means, and any pair of numbers is in the order of the terminations.", "The slab is bare and stoichiometric. A learned potential (PET-OMat) chose its cut.", "The remaining notes are on the crystal's structure and ground state.", "Ho is calculated as trivalent, with its 4f electrons held in the core, so their moment and levels are left out. Its PAW file is pslibrary's, regenerated with an added f projector that was set by agreement with VASP.", "The gap in r²SCAN is usually too narrow, but the 4f levels that are left out, above all Pr's and Tb's, can really lie inside a wide gap, and make the real one narrower still."], "caution": "Some of these results are doubtful; see the notes after them.", "structure": {"cell": {"a": 10.622, "b": 13.193, "c": 6.415}, "sites": [["Ho", "4a", 0, 0.0978, 0], ["Ho", "8b", 0.1848, 0.4006, 0.0896], ["Ga", "4a", 0, 0.299, 0.626], ["S", "4a", 0, 0.2826, 0.275], ["S", "4a", 0, 0.4595, 0.7714], ["S", "8b", 0.1627, 0.0307, 0.2936], ["S", "8b", 0.1656, 0.2325, 0.8054]], "relaxed_in": "r²SCAN", "starting_structure": "a calculated one from the Materials Project", "slab": {"atoms": 200, "thickness_A": 17.4, "surface_cell": {"a": 15.37, "b": 16.94, "gamma": 96.8}}}, "values": {"mean_surface_energy_J_per_m2": null, "ionisation_energy_eV": null, "electron_affinity_eV": null}, "ground_state": {"method": "r²SCAN", "program": "our DFT code", "energy_above_hull_meV_per_atom": 0, "magnetic_order_without_4f_moments": "none"}, "notes_on_the_results": {"notes": ["As cut, the slab has an electric field inside, from a polar cut or from charge that passes between its sides, and it wasn't relaxed. Another termination of this face needn't have one. Such a field tilts a slab's levels, and makes its energy depend on its thickness. So its figures are unreliable, and none is given as a value."], "on_the_method": {"known_error": "None applies, since it gives no value."}}, "run_times": {"this_property": ["The learned potential PET-OMat, first guess at the structure, which DFT may not use (20 atoms): 9 s on 4 vCPUs (Intel Xeon).", "The learned potential PET-OMat, screening and relaxations of candidate slabs, 4 runs (at most 128 atoms): from 91 s (1 face) to 9.0 min (13 faces) on 16 vCPUs (AMD EPYC), summing to 17 min.", "Our DFT code, r²SCAN relaxation in a fixed cell (40 atoms, 6 k-points, cell with vacuum, 4 steps): 49 s on 4 vCPUs (Intel Xeon 6975P-C).", "Our DFT code, r²SCAN relaxation in a fixed cell, 5 runs (6 k-points, cell with vacuum): from 19 s (40 atoms, 5 steps) to 46 s (60 atoms, 8 steps) on 16 vCPUs (AMD EPYC), summing to 2.5 min.", "Our DFT code, r²SCAN single point, 10 runs: from 22 s (20 atoms, 36 k-points) to 94 s (40 atoms, 12 k-points, cell with vacuum) on 4 vCPUs, summing to 7.0 min.", "Our DFT code, r²SCAN single point, 10 runs: from 24 s (40 atoms, 28 k-points) to 6.8 min (200 atoms, 4 k-points, cell with vacuum) on 16 vCPUs (AMD EPYC), summing to 24 min.", "Our DFT code, r²SCAN single point (200 atoms, 16 k-points, cell with vacuum): 17 min on 32 vCPUs (Intel Xeon).", "Our DFT code, r²SCAN single point with band energies, 3 runs (60 atoms, cell with vacuum): from 53 s (8 k-points, bands at 14 k-points) to 87 s (12 k-points, bands at 16 k-points) on 16 vCPUs (AMD EPYC), summing to 3.5 min.", "Our DFT code, r²SCAN single point with band energies, 2 runs (20 atoms, bands at 1 k-point): 15 s (16 k-points) and 24 s (36 k-points) on 4 vCPUs (AMD EPYC).", "Our DFT code, HSE06 single point with band energies (20 atoms, 36 k-points, bands at 3 k-points): 4.6 min on 16 vCPUs (AMD EPYC).", "Our DFT code, HSE06 single point, 3 runs (40 atoms, 4 k-points, cell with vacuum): 12 to 22 min each on 16 vCPUs (AMD EPYC), summing to 49 min.", "Together these used 37 vCPU-hours.", "These runs were for 6 cuts of its faces together."]}}